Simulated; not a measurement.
{"formula": "Zr6PdTe2", "space_group": "P-62m", "property": "Bader charges", "method": {"name": "r²SCAN, with Bader's analysis of the density", "program": "our DFT code", "known_error": "In our tests on over 100 crystals, our DFT code's and VASP's mean charges of an element differed by 0.01 e in the median, and by about 0.3 e at most, in perchlorates, where our DFT code's match a calculation with all the electrons."}, "notes": ["Sites are numbered by element in the order of the structure's list, and are given only where an element's atoms differ by 0.05 e or more.", "A Bader charge is not an oxidation state: in a salt it's usually smaller, and in an alloy it also counts how the atoms share the space.", "Our own script averages the atoms' charges, and gives any maximum of the density on a bond between two like atoms of a non-metal or metalloid to those atoms.", "Electrons between the atoms, as in an electride, count as an atom's unless the density has a maximum there.", "The values leave out spin–orbit coupling."], "values": {"mean_charges_e": {"Zr": 0.96, "Pd": -2.27, "Te": -1.74}, "charges_of_unlike_sites_e": {"Zr1": 0.85, "Zr2": 1.06}, "mean_basin_volumes_Å3": {"Zr": 18.4, "Pd": 25.8, "Te": 30.5}}, "structure": {"cell": {"a": 7.775, "c": 3.764}, "sites": [["Zr", "3f", 0.4112, 0, 0], ["Zr", "3g", 0.7518, 0, 0.5], ["Pd", "1a", 0, 0, 0], ["Te", "2d", "1/3", "2/3", 0.5]], "relaxed_in": "r²SCAN", "starting_structure": "a calculated one from the Alexandria database"}, "ground_state": {"method": "r²SCAN", "program": "our DFT code", "energy_above_hull_meV_per_atom": 0, "magnetic_order": "none"}, "run_times": {"this_property": ["Our DFT code, r²SCAN single point with Bader charges (9 atoms, 637 k-points): 33 s on 4 vCPUs (AMD EPYC)."]}}